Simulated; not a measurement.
{"formula": "KCuPO4·H2O", "space_group": "P2_1/c", "property": "a calculation that gave no result", "of": {"calculation": "Bader's analysis"}, "method": {"name": "Bader's analysis, for the crystal as relaxed in r²SCAN+U (U = 3 eV on Cu)", "program": "dft"}, "notes": ["The remaining notes are on the crystal's structure and ground state.", "In our tests on ten oxides and oxychlorides of divalent Cu, the gap in r²SCAN with a U missed measured ones by 0.4 eV on average, and was from 1.0 too narrow to 0.4 too wide.", "r²SCAN+U can choose the wrong magnetic order, or give one to a crystal that really has none."], "structure": {"cell": {"a": 10.51, "b": 6.793, "c": 6.693, "beta": 93.4}, "sites": [["K", "4e", 0.182, 0.0766, 0.4565], ["Cu", "4e", 0.4933, 0.2045, 0.721], ["H", "4e", 0.0884, 0.6202, 0.3362], ["H", "4e", 0.1015, 0.7205, 0.6685], ["P", "4e", 0.323, 0.5316, 0.4968], ["O", "4e", 0.0481, 0.6711, 0.2115], ["O", "4e", 0.1868, 0.5299, 0.5569], ["O", "4e", 0.3367, 0.1165, 0.8244], ["O", "4e", 0.3671, 0.7417, 0.4441], ["O", "4e", 0.417, 0.0348, 0.1788]], "relaxed_in": "r²SCAN+U (U = 3 eV on Cu)", "starting_structure": "a measured one from the Crystallography Open Database"}, "ground_state": {"method": "r²SCAN+U", "program": "dft", "energy_above_hull_meV_per_atom": 0, "magnetic_order": "antiferromagnetic"}, "notes_on_the_results": {"notes": ["The DFT code has no result, since this run didn't finish."]}, "run_times": {"this_calculation": ["r²SCAN+U single point with Bader charges, stopped by an error, 3 runs (40 atoms, 90 k-points, spin-polarised): 6.7 to 10 min each on 16 vCPUs (AMD EPYC), summing to 25 min."]}}